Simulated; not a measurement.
{"formula": "Ag3CuS2", "space_group": "I4_1/amd", "property": "each d shell's own U and V, and the gap and moments with them", "method": {"name": "linear response for U and V, starting from the crystal as relaxed in r²SCAN", "program": "dft", "settings": {"element": "Ag"}, "run_in": "PBEsol+U+V", "as_run": ["Linear response in the DFT code, in PBEsol, gives this crystal no U. Ag and Cu have full d shells, with every orbital at least 92% filled, and a full shell barely responds to a shift of its levels, so that a U from it would mean nothing."], "in_general": "U, the repulsion within a d shell, and V, that with the ligands' p shells, come from their occupations' response to shifted levels, self-consistently in PBEsol, on the ground state's structure and magnetic order. A U belongs to its functional and orbitals, here the 2+ ions'. Gaps missed measured ones by 0.7 eV on average. A 3d oxide's valence top can be falsely O p, as in LiCoO₂. The DFT code calculates the states, their responses and each U and V. Our own scripts take means, gaps and orbitals' shares from its outputs, and the middle of any V that it gives only as a range."}, "values": {"mean_U_by_linear_response_in_eV": null, "mean_V_to_the_ligands_by_linear_response_in_eV": null, "band_gap_by_PBEsol+U+V_in_eV": null, "largest_moment_of_an_atom_by_PBEsol+U+V_in_μB": null, "d_share_of_the_valence-band_top_by_PBEsol+U+V_in_%": null}, "structure": {"origin_choice": 2, "cell": {"a": 8.537, "c": 12.064}, "sites": [["Ag", "8c", 0, 0, 0], ["Ag", "16g", 0.3153, 0.5653, 0.875], ["Cu", "8e", 0, 0.25, 0.2245], ["S", "16h", 0, -0.0023, 0.2131]], "relaxed_in": "r²SCAN", "starting_structure": "a measured one from the Crystallography Open Database"}, "notes_on_the_results": {"notes": ["Linear response in the DFT code, in PBEsol, gives this crystal no U. Ag and Cu have full d shells, with every orbital at least 92% filled, and a full shell barely responds to a shift of its levels, so that a U from it would mean nothing."]}, "run_times": {"this_calculation": ["PBEsol+U+V ground state (24 atoms, 2×2×2 k-mesh): 3 s on 32 vCPUs (AMD EPYC)."]}}